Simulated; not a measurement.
{"formula": "CuC3NH4I", "space_group": "P-1", "property": "point defect", "of": {"defect": "Si on N's site"}, "method": {"name": "r²SCAN+rVV10 supercell at one k-point, searched from several starting structures in PBEsol, relaxed in VASP, given its energies by single points in our DFT code, corrected for its size, and set against HSE06's band edges", "program": "VASP 6.6.1 for the supercells' structures, with our DFT code for their energies, our DFT code for the band edges and the permittivity, and pydefect 0.10.1 for the correction", "known_error": "Twenty-four acceptors' levels were 0.26 eV from measured ones on average, and mostly too deep; formation energies were 0.5 eV off for Schottky and Frenkel pairs, nearly all in halides, and a like calculation of neutral oxygen vacancies was 0.8 eV off. All those tests but the oxygen vacancies' had VASP's energies for the supercells, and not our DFT code's. The cells weren't relaxed again in our DFT code, which would usually change the energies only slightly. A capture's relaxation and emission peak are more sensitive to that."}, "notes": ["Charges from +1 to −1 were calculated, in a supercell of 100 atoms whose images lie 10.3 Å apart. There, at one mean-value k-point, away from Γ, VASP relaxed eight defect structures with PBEsol, and then, with r²SCAN+rVV10, the best at each charge that the defect held. A relaxation stops, often at its first step in the second functional, once it is predicted to gain under 4 meV more in the first or 8 meV in the second, and that gain is counted. One that runs out of steps may have up to 50 meV left. The size correction (after Kumagai and Oba) uses a static permittivity of 4.2 to 5.9 by axis.", "The remaining notes are on the crystal's structure and ground state.", "Another structure of this formula may hold other molecules, as an isomer does, and then isn't a form of the same compound.", "r²SCAN binds monovalent Cu in halides too weakly against divalent Cu and the metal, by 0.3 to 0.5 eV for each Cu atom in our tests against measurement. So it makes the real CuCl, CuBr and CuI unstable, and halides with less Cu too stable.", "r²SCAN+rVV10 puts Cu's and Ag's filled d levels too high, so such a compound's gap is typically 0.6 to 1.1 eV too narrow, and can close."], "caution": "Some of these results are doubtful; see the notes after them.", "structure": {"cell": {"a": 4.204, "b": 7.983, "c": 8.173, "alpha": 111.43, "beta": 102.87, "gamma": 93.07}, "sites": [["N", "2i", 0.1155, 0.1502, 0.1651], ["H", "2i", 0.1502, -0.0078, 0.7299], ["H", "2i", 0.2705, 0.4176, 0.032], ["H", "2i", 0.3819, 0.6455, 0.8532], ["H", "2i", 0.5077, 0.2731, 0.9037], ["Cu", "2i", 0.2769, 0.3587, 0.404], ["C", "2i", 0.0817, 0.9958, 0.8513], ["C", "2i", 0.1998, 0.1461, 0.0137], ["C", "2i", 0.4131, 0.3055, 0.0239], ["I", "2i", 0.1716, 0.6832, 0.407]], "relaxed_in": "r²SCAN+rVV10", "starting_structure": "a measured one from the Crystallography Open Database"}, "values": {"host_band_gap_eV": 2.03, "stable_charges": [1, 0, -1], "transition_levels": [{"charges": "+1/0", "above_valence_band_eV": 0.34, "below_conduction_band_eV": 1.68}, {"charges": "0/-1", "above_valence_band_eV": 1.18, "below_conduction_band_eV": 0.85}], "formation_energy_with_fermi_level_at_valence_band_top_eV": {"+1": 2.72, "0": 3.07, "-1": 4.25}, "formation_energy_with_fermi_level_in_mid_gap_eV": 3.07, "growth_for_these_energies": {"chemical_potentials_from_elements_at_0_K_eV": {"Si": -1.76, "N": -1.03}, "in_equilibrium_with": ["the phases into which the crystal would decompose, in its place", "elemental C", "N₂ gas at 1000 K and 1 bar", "solid NH₄I from the Materials Project", "solid CH₄ from the Materials Project", "solid Si₃N₄ from the Materials Project"]}, "unpaired_electrons": {"+1": 0, "0": 1, "-1": 0}, "capture_of_a_carrier": {"charge_before": -1, "captures": "hole", "zero_phonon_line_eV": 1.18, "relaxation_energy_eV": null, "mean_phonon_energy_meV": null, "huang_rhys_factor": null, "classical_barrier_to_nonradiative_capture_eV": null, "emission_peak_if_radiative_eV": null, "emission_width_at_300_K_eV": null}}, "ground_state": {"method": "r²SCAN+rVV10", "program": "our DFT code", "energy_above_hull_meV_per_atom": 189, "magnetic_order": "none"}, "notes_on_the_results": {"notes": ["Aligned by the mean electrostatic potential, HSE06's valence-band top lies 0.64 eV below r²SCAN+rVV10's, and its conduction-band bottom 0.26 eV above r²SCAN+rVV10's, whose gap is 1.12 eV with the supercell's settings. These values leave out spin–orbit coupling, which narrows the ground state's gap by 0.06 eV. Unless it is said below, a deep level stays put while those edges move, so its depth changes by that edge's shift.", "The formation energies and levels are from single points in our DFT code with r²SCAN+rVV10, at the same k-point, on the structures that VASP relaxed: the perfect cell's and the defect's at charges of +1, 0 and −1. The elements' energies are our DFT code's too, as the chemical potentials are. The structures, the spins, the orbitals that decide which states count and the relaxation that follows a capture are VASP's. So are r²SCAN's own gap and band edges above.", "At a charge of −1, it has 2 C at 1.80 Å and 1 Cu at 2.17 Å, where N had 2 C at 1.35 Å and 1 Cu at 1.99 Å, and lies 0.3 Å off the site. At a charge of 0, with one unpaired electron and 46% of the atoms' spin on one Cu and one Si, it has 2 C at 1.78 Å, where N had 2 C at 1.35 Å, and lies 0.3 Å off the site. At a charge of +1, it has 2 C at 1.78 Å, where N had 2 C at 1.35 Å, and lies 0.6 Å off the site, and one Cu atom has moved 1.1 Å away from the defect's site.", "By these energies the crystal can't form from H₂, I₂ and N₂ at 1000 K and 1 bar (−0.71 eV for H, −1.06 eV for I and −1.03 eV for N), so, of the growths that its competing phases allow, the one that needs the least of those gases is taken, whether or not it is the best. These energies put the crystal 189 meV per atom above its competing phases of other formulas, so it is taken as level with them, which narrows the chemical potentials' range or fixes them.", "At a charge of −1 the defect can capture a hole from the valence-band top, which frees 1.18 eV. The energy that the atoms then give to phonons is uncertain, since before they move the captured carrier may lie partly in a band, so it isn't given, and nor is what follows from it. Any error in HSE06's gap passes into these energies.", "No growth is in equilibrium with so unstable a crystal. Its own atoms' chemical potentials are on average 0.19 eV higher than those that are used, and one element's may be many times that, which would shift the formation energies, but not the levels. The supercell's shape and volume were held, and the strain around this Si reaches its images, so the formation energies may be too high or too low.", "The level (+1/0) lies inside r²SCAN's own valence band, and would leave the gap if it moved with that edge to HSE06's. Only the nearest neighbours are listed, so longer bonds may be left out.", "The remaining notes are on the crystal's structure and ground state.", "Its volume ends 6% smaller than in the measured structure from which it began. The calculation leaves out thermal and zero-point expansion.", "Another structure of this formula, a measured one (COD 7217320) in space group Pcca, lies 5 meV per atom below the crystal."]}, "run_times": {"this_property": ["Our DFT code, r²SCAN single point (20 atoms, 48 k-points): 27 s on 4 vCPUs (Intel Xeon).", "Our DFT code, r²SCAN single point (20 atoms, 168 k-points): 22 s on 16 vCPUs (Intel Xeon).", "Our DFT code, r²SCAN single point with band energies, 4 runs (20 atoms): from 8 s (48 k-points, bands at 30 k-points) to 12 s (48 k-points, bands at 170 k-points) on 16 vCPUs (Intel Xeon), summing to 41 s.", "Our DFT code, HSE06 single point with band energies (20 atoms, 72 k-points, bands at 6 k-points): 5.3 min on 16 vCPUs (Intel Xeon).", "Our DFT code, r²SCAN DFPT Γ-point phonons, permittivity and Born charges with their ground state (20 atoms, 112 k-points, further k-points of its own for the field's response): 2.0 min on 16 vCPUs (Intel Xeon).", "pydefect, finite-size charge corrections, 8 runs: 2 to 3 s each on 4 vCPUs (AMD EPYC), summing to 18 s.", "Our DFT code, r²SCAN+rVV10 single point, 4 runs (100 atoms, 1 k-point): from 26 s (charged cell) to 52 s (spin-polarised) on 4 vCPUs (Intel Xeon), summing to 2.3 min.", "Our DFT code, r²SCAN+rVV10 single point with band energies (20 atoms, 96 k-points, bands at 4 k-points): 43 s on 4 vCPUs (Intel Xeon).", "Its runs, timed or not, include those on the perfect crystal, and any on an element, but not those behind its hull of competing phases."]}}